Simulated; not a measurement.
{"formula": "CaF2", "space_group": "Fm-3m", "property": "the elastic constants, and the bulk, shear and Young's moduli", "method": {"name": "small strains, starting from the crystal as relaxed in rVV10", "program": "VASP 6.6.1", "run_in": "rVV10", "as_run": ["VASP strained the relaxed crystal, in rVV10."], "in_general": "The cell is strained slightly along each independent direction, its atoms are relaxed, and the elastic constants are read from the stresses, in the ground state's own method and magnetic order. The moduli are Hill's means for a dense polycrystal at 0 K. They say how a perfect crystal gives at first, and nothing of when it yields or breaks. Our DFT code, VASP or ABINIT gives the forces and stresses, and our own scripts fit the constants to them. Outside our DFT code they also relax the atoms, and they correct VASP's stress for its cutoff."}, "notes": ["VASP strained the relaxed crystal, in rVV10."], "structure": {"cell": {"a": 5.47}, "sites": [["Ca", "4a", 0, 0, 0], ["F", "8c", 0.25, 0.25, 0.25]], "relaxed_in": "rVV10", "starting_structure": "a measured one from the Crystallography Open Database"}, "values": {"bulk_modulus_in_GPa": 87, "shear_modulus_in_GPa": 41, "Young's_modulus_in_GPa": 106}, "notes_on_the_results": {"notes": ["Elastic constants in GPa (atoms relaxed under strains of about 1%): C₁₁ = 164, C₁₂ = 48.2, C₄₄ = 32.1.", "A polycrystal, by Hill's mean: bulk modulus 86.9 GPa, shear modulus 40.8 GPa, Young's modulus 106 GPa, Poisson's ratio 0.30."]}, "run_times": {"this_calculation": ["The learned potential PET-OMat, finite-difference Hessian to precondition DFT's relaxation, 2 runs (3 atoms): 7 to 8 s each on 4 vCPUs (AMD EPYC).", "VASP, rVV10 relaxation in a fixed cell for the elastic constants, 2 runs (3 atoms, 432 k-points, 2 steps): 26 to 44 s each on 16 vCPUs (AMD EPYC).", "Together these used 20 vCPU-minutes."]}}